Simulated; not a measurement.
{"formula": "C5H8Cu2N4", "space_group": "Pna2_1", "property": "band gap", "method": {"name": "HSE06, without phonons or spin–orbit coupling, but for the values that name the coupling", "program": "dft", "known_error": "In our tests on 80 compounds of Cu or Ag, HSE06 missed the measured gap by 0.35 eV on average, and was usually too narrow."}, "notes": ["HSE06's band edges were sought on its k-mesh, at points where the ground state's bands lie at or near their edges, and where its own levels pointed to a narrower gap. So a place that symmetry doesn't fix is usually taken from those bands, and is only rough.", "Coordinates of k are in the reciprocal axes of the conventional cell."], "caution": "The crystal's structure or ground state is in some doubt; see the notes after the results.", "structure": {"cell": {"a": 13.246, "b": 7.138, "c": 8.175}, "sites": [["Cu", "4a", 0.0589, 0.1521, 0], ["Cu", "4a", 0.0731, 0.6446, 0.3868], ["C", "4a", 0.0095, 0.4294, 0.0723], ["C", "4a", 0.0176, 0.9125, 0.3065], ["C", "4a", 0.1676, 0.6976, 0.8579], ["C", "4a", 0.1818, 0.1865, 0.538], ["C", "4a", 0.2119, 0.6681, 0.4284], ["N", "4a", 0.037, 1.004, 0.1917], ["N", "4a", 0.0393, 0.5104, 0.1873], ["N", "4a", 0.202, 0.1737, 0.9602], ["N", "4a", 0.2106, 0.7432, 0.0211], ["H", "4a", 0.0899, 0.746, 0.853], ["H", "4a", 0.1387, 0.253, 0.4405], ["H", "4a", 0.1539, 0.2304, 0.6568], ["H", "4a", 0.1704, 0.5464, 0.8416], ["H", "4a", 0.177, 0.0349, 0.5261], ["H", "4a", 0.1672, 0.6801, 0.11], ["H", "4a", 0.2129, 0.7674, 0.7652], ["H", "4a", 0.2041, 0.8852, 0.0389]], "relaxed_in": "r²SCAN+rVV10", "starting_structure": "a measured one from the Crystallography Open Database"}, "values": {"band_gap_eV": 3.72, "gap_type": "indirect", "valence_top_at": "zone-boundary point k = (0, 0.5, 0.5)", "conduction_bottom_at": "Γ", "least_direct_gap_eV": 3.89, "least_direct_gap_at": "near k = (0, 0, 0.1)", "band_gap_with_spin_orbit_eV": 3.71}, "ground_state": {"method": "r²SCAN+rVV10", "program": "dft", "energy_above_hull_meV_per_atom": 208, "band_gap_eV": 2.42, "magnetic_order": "none"}, "notes_on_the_results": {"notes": ["The gap with spin–orbit coupling is HSE06's, less the 0.01 eV that the coupling takes from the gap in r²SCAN on this structure.", "The remaining notes are on the crystal's structure and ground state.", "Its volume ends 6% smaller than in the measured structure from which it began."]}, "run_times": {"this_property": ["HSE06 single point with band energies (76 atoms, 18 k-points, bands at 8 k-points): 82 s on 32 vCPUs (AMD EPYC).", "r²SCAN single point, 2 runs (76 atoms): 14 s (18 k-points) and 36 s (48 k-points) on 16 vCPUs (AMD EPYC).", "r²SCAN single point with band energies, 3 runs (76 atoms, 18 k-points): from 17 s (bands at 9 k-points) to 51 s (bands at 61 k-points) on 16 vCPUs (AMD EPYC), summing to 98 s.", "r²SCAN+SOC single point with band energies (76 atoms, 18 k-points, with a search for the band edges over many further k-points): 6.3 min on 16 vCPUs (AMD EPYC).", "Together these used 3.1 vCPU-hours.", "Of these, the runs added for a study of the band edges with spin–orbit coupling (methods run: r²SCAN, r²SCAN+SOC) used 2.3 vCPU-hours.", "A calculation may also rest on runs that weren't added for it."]}}